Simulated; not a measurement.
{"formula": "Dy3Co11B4", "space_group": "P6/mmm", "property": "orbital make-up of the electronic states", "method": {"name": "r²SCAN, with Löwdin's projections of the states", "program": "our DFT code", "known_error": "In our tests on 61 crystals, our DFT code and VASP agreed within 0.05 eV on a centre and 1 point on a share nine times in ten, but another choice of orbitals often changes a share by 10 to 60% of itself, and typically moves a centre by 0.1 eV, or by 0.3 for an early metal's d and 0.7 for a metal's p."}, "notes": ["Our DFT code projects the states on free atoms' orbitals, made orthogonal by Löwdin's method, and our own script averages over energy, so counts and shares are approximate.", "A shell's centre is the mean energy of the middle 80% of its filled states, over all its element's atoms, and its marks are the means around their 10% and 90% points. Its count includes its share of the bonds, so a formally empty shell has one too.", "Energies are from the Fermi level, and states are counted down to −12 eV, or −17 for Dy 5d and B 2p. A shell may have gaps between its marks, so its centre is a mean and needn't be a level. Weight in a distant band can pull a mark far out, and the centre too.", "Densities of states are of both spins, and are converged to about 5%, except beside narrow peaks and in dips. Those at the Fermi level are averaged over about 0.1 eV, so beside a steep edge they take in its tail.", "The rest of the states lies in shells that aren't named, such as most elements' outer s, or in no orbital, as between the atoms. Most metals' empty p shells aren't projected on, so their neighbours' counts and shares take in part of that weight.", "The d shell of Dy is wide enough to take in part of the neighbours' states, so its weight in the filled states and at the Fermi level can be too high.", "The remaining notes are on the crystal's structure and ground state.", "Dy is calculated as trivalent, with its 4f electrons held in the core, so their moment and levels are left out. Its PAW file is pslibrary's, regenerated with an added f projector that was set by agreement with VASP.", "r²SCAN puts the magnetic metals Cr, Fe and Co too low in energy beside many of their compounds, so one that has been made can seem unstable, most of all where that element is among its competing phases.", "r²SCAN can give a metal moments that are too large, or that the real one lacks, and can choose the wrong order."], "caution": "The crystal's structure or ground state is in some doubt; see the notes after the results.", "structure": {"cell": {"a": 5.021, "c": 9.678}, "sites": [["Dy", "1a", 0, 0, 0], ["Dy", "2e", 0, 0, 0.3448], ["Co", "2c", "1/3", "2/3", 0], ["Co", "3g", 0.5, 0, 0.5], ["Co", "6i", 0.5, 0, 0.1998], ["B", "4h", "1/3", "2/3", 0.3518]], "relaxed_in": "r²SCAN", "starting_structure": "a measured one from the Crystallography Open Database"}, "values": {"filled_shells": {"Dy 5d": {"electrons_per_atom": 2.3, "centre_eV": -2.89, "lower_mark_eV": -6.7, "upper_mark_eV": -0.7}, "Co 3d": {"electrons_per_atom": 7.8, "centre_eV": -2.46, "lower_mark_eV": -4.5, "upper_mark_eV": -0.8}, "B 2p": {"electrons_per_atom": 2.7, "centre_eV": -4.07, "lower_mark_eV": -6.6, "upper_mark_eV": -1.4}}, "states_at_the_fermi_level_per_eV_per_atom": 0.47, "mean_states_per_eV_per_atom_in_ranges_from_the_fermi_level": {"−1.5 to 0 eV": 1.01, "−0.3 to 0 eV": 0.48, "0 to 0.3 eV": 0.61, "0 to 1.5 eV": 0.69}, "shares_at_the_fermi_level_percent": {"Co 3d": 73, "B 2p": 8, "Dy 5d": 8, "the rest": 11}, "states_at_the_fermi_level_per_eV_per_atom_of_its_element": {"Dy 5d": 0.22, "Co 3d": 0.56, "B 2p": 0.18}}, "ground_state": {"method": "r²SCAN", "program": "our DFT code", "energy_above_hull_meV_per_atom": 32, "magnetic_order_without_4f_moments": "ferromagnetic", "kind_of_order_is_decided_in_this_method": false}, "notes_on_the_results": {"notes": ["Within 1.5 eV of the Fermi level the density of states, per eV and atom and averaged over about 0.1 eV, is highest (1.66) at −1.35 eV. Within 1.5 eV of the Fermi level it is lowest (0.42) at −0.10 eV.", "The remaining notes are on the crystal's structure and ground state.", "The magnetic order is undecided, since the lowest states are too close to rank with confidence.", "In its magnetic order, a distortion strains the crystal by up to 0.3% and shifts atoms by up to 0.03 Å, which is averaged out in the structure that is given.", "The search for the ground state has two passes, and its times and messages cover both. That descent is used where it ends clearly lower. The competing phases had no such descent, so a magnetic one may have a lower state too, which would raise the crystal against it.", "The filling of the orbitals can lower the symmetry, and so split sites and k-points that would be equivalent. The space group, polarity and names of k-points here are those of the structure with any slight distortion averaged out. To within 0.01 Å, the relaxed atoms themselves have the space group Cmmm."]}, "run_times": {"this_property": ["Our DFT code, r²SCAN single point with density of states (18 atoms, 256 k-points, 1,575-point k-mesh for the density of states, spin-polarised): 2.8 min on 16 vCPUs (Intel Xeon)."]}}